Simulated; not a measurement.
{"formula": "Sr2Pd3PtBi4", "space_group": "P-4m2", "property": "Bader charges", "method": {"name": "r²SCAN+rVV10, with Bader's analysis of the density", "program": "our DFT code", "known_error": "In our tests on over 100 crystals, our DFT code's and VASP's mean charges of an element differed by 0.01 e in the median, and by about 0.3 e at most, in perchlorates, where our DFT code's match a calculation with all the electrons."}, "notes": ["Sites are numbered by element in the order of the structure's list, and are given only where an element's atoms differ by 0.05 e or more.", "A Bader charge is not an oxidation state: in a salt it's usually smaller, and in an alloy it also counts how the atoms share the space.", "Our own script averages the atoms' charges, and gives any maximum of the density on a bond between two like atoms of a non-metal or metalloid to those atoms.", "Electrons between the atoms, as in an electride, count as an atom's unless the density has a maximum there.", "The values leave out spin–orbit coupling."], "values": {"mean_charges_e": {"Sr": 1.44, "Pd": -0.68, "Pt": -1.0, "Bi": 0.04}, "charges_of_unlike_sites_e": {"Pd1": -0.57, "Pd2": -0.73, "Bi1": -0.01, "Bi2": 0.0, "Bi3": 0.08}, "mean_basin_volumes_Å3": {"Sr": 20.5, "Pd": 23.8, "Pt": 26.8, "Bi": 28.2}}, "structure": {"cell": {"a": 4.84, "c": 10.754}, "sites": [["Sr", "2g", 0, 0.5, 0.2355], ["Pd", "1a", 0, 0, 0], ["Pd", "2g", 0, 0.5, 0.6277], ["Pt", "1b", 0.5, 0.5, 0], ["Bi", "1c", 0.5, 0.5, 0.5], ["Bi", "1d", 0, 0, 0.5], ["Bi", "2g", 0, 0.5, 0.8766]], "relaxed_in": "r²SCAN+rVV10", "starting_structure": "a calculated one from the Alexandria database"}, "ground_state": {"method": "r²SCAN+rVV10", "program": "our DFT code", "energy_above_hull_meV_per_atom": 22, "magnetic_order": "none"}, "run_times": {"this_property": ["Our DFT code, r²SCAN+rVV10 single point with Bader charges (10 atoms, 384 k-points): 51 s on 4 vCPUs (AMD EPYC)."]}}